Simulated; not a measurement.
{"formula": "LaCuOTe", "space_group": "P4/nmm", "property": "the band gap in LAK, TASK, mTASK or HLE17, semilocal stand-ins for a hybrid", "method": {"name": "a meta-GGA made for gaps, starting from the crystal as relaxed in r²SCAN", "program": "GPAW 26.7.0", "settings": {"functional": "HLE17"}, "run_in": "HLE17", "in_general": "Each meta-GGA is self-consistent on the ground state's structure and magnetic order, without spin–orbit coupling. Against measured gaps, our mean signed errors for s–p semiconductors and for insulators over 4.5 eV were: TASK +0.1 and −0.5 eV, mTASK +0.4 and +0.5, LAK −0.2 and −2.4, HLE17 −0.3 and −1.7, and r²SCAN −0.6 and −2.5. All were low for oxides with empty d shells, and TASK averaged −0.7 in oxides and fluorides. The tests of TASK, mTASK, LAK and HLE17 were in VASP. Here GPAW gives the levels, calling Libxc through a wrapper of our own, and our own scripts find the band edges. In GPAW's input, TASK's name is only a placeholder, in whose place that wrapper puts HLE17.", "caveats": ["HLE17's authors scaled its exchange and correlation empirically, partly to match semiconductors' measured band gaps, and this crystal may have been among those used."]}, "caution": "Some of these results are doubtful; see the notes after them.", "structure": {"origin_choice": 2, "cell": {"a": 4.178, "c": 9.376}, "sites": [["La", "2c", 0.25, 0.25, 0.3737], ["Cu", "2a", 0.75, 0.25, 0], ["O", "2b", 0.75, 0.25, 0.5], ["Te", "2c", 0.25, 0.25, 0.8266]], "relaxed_in": "r²SCAN", "starting_structure": "a calculated one from the Materials Project"}, "values": {"band_gap_in_HLE17_in_eV": 1.14, "excess_of_the_least_direct_gap_over_the_band_gap_in_HLE17_in_eV": 0}, "notes_on_the_results": {"notes": ["Band gap in HLE17, by GPAW, on the structure that r²SCAN gave: 1.14 eV, direct, at Γ.", "GPAW's PAW file for La is our own, made in PBEsol with 4s, 4p and 4d in the valence, since HLE17 contracts those shells, and the outer d and f levels depend on them. We also made the file for Cu, with 3s and 3p in the valence. In HLE17 such files are untested against an all-electron program on any crystal. Where an edge lies in a flat f band, its place, and whether the gap is direct, are uncertain.", "HLE17 tends to put La's empty 4f levels too low. Where they form the conduction edge, the gap can be much too narrow, and the mean errors for s–p crystals don't apply.", "Band gap in r²SCAN itself, by our DFT code in the ground state: 1.48 eV, direct, at Γ."], "on_the_method": {"caveats": ["HLE17 tends to put La's empty 4f levels too low. Where they form the conduction edge, the gap can be much too narrow, and the mean errors for s–p crystals don't apply."]}}, "run_times": {"this_calculation": ["GPAW, HLE17 ground state and band-edge search, with the making of its PAW files (8 atoms, 64 k-points): 38 min on 4 vCPUs (AMD EPYC)."]}}